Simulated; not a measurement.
{"formula": "Pt4GaSb", "space_group": "P4/mmm", "property": "electric field gradients and quadrupole couplings", "method": {"name": "r²SCAN", "program": "dft", "known_error": "These runs use's own PAW data, which differ from the ground state's."}, "notes": ["The gradients are for atoms at rest. Vzz is the tensor's principal value of largest size. A coupling is the size of eQVzz/h, for the isotope's tabulated quadrupole moment Q (Stone, IAEA, INDC(NDS)-0833, 2021).", "Spin–orbit coupling is left out, which can move the gradients at and beside Pt and Sb. In our tests it moved some heavy elements' by next to nothing, and Bi's in Bi₂Se₃ by over half.", "We haven't compared a gradient at Pt with measurement, so the known error doesn't cover it."], "caution": "Some of these results are doubtful; see the notes after them.", "structure": {"cell": {"a": 3.984, "c": 6.767}, "sites": [["Pt", "4i", 0, 0.5, 0.2331], ["Ga", "1a", 0, 0, 0], ["Sb", "1d", 0.5, 0.5, 0.5]], "relaxed_in": "r²SCAN", "starting_structure": "a calculated one from the Alexandria database"}, "values": {"sites": {"Pt": {"Vzz_1e21_V_per_m2": 17.7, "asymmetry": 0.42, "Vzz_axis": "along c"}, "Ga": {"Vzz_1e21_V_per_m2": -2.85, "asymmetry": 0.0, "isotope": "69Ga", "quadrupole_coupling_size_MHz": 11.8, "highest_NQR_line_MHz": 5.9}, "Sb": {"Vzz_1e21_V_per_m2": -6.61, "asymmetry": 0.0, "isotope": "121Sb", "quadrupole_coupling_size_MHz": 86.8, "highest_NQR_line_MHz": 26.0}}}, "ground_state": {"method": "r²SCAN", "program": "dft", "energy_above_hull_meV_per_atom": 28, "magnetic_order": "none"}, "notes_on_the_results": {"notes": ["By Löwdin's projections in the DFT code, Pt's d orbitals hold 9.06 electrons, and dxy + dx²−y² − (dxz + dyz)/2 − dz² is −0.05, with z along the axis of Vzz. These counts move charge from anions to cations, so they compare only between sites with like neighbours, and to about 0.03 electron. A positive imbalance makes Vzz more positive, but uneven p orbitals, which aren't counted, often outweigh it.", "The gradient at Pt is what is left of large parts that cancel.", "At Ga and Sb, a coarser mesh of k-points may change the gradient by up to a quarter, or by 0.04 × 10²¹ V/m² where it is small."]}, "run_times": {"this_property": ["r²SCAN single point with electric field gradients (6 atoms, 3,600 k-points): 2.2 min on 4 vCPUs (Intel Xeon).", "r²SCAN single point with electric field gradients on a coarser k-mesh as a check (6 atoms, 1,728 k-points): 34 s on 4 vCPUs (Intel Xeon).", "r²SCAN single point (6 atoms, 810 k-points): 14 s on 4 vCPUs (AMD EPYC).", "Together these used 12 vCPU-minutes."]}}